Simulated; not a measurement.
{"film": "amorphous In–Zn oxide (In:Zn = 1:5)", "defect": "one H in an oxygen vacancy", "method": "Plane-wave PAW DFT in VASP 6.6.1, with the potentials In_d, Ga_d_GW, Zn, O and H, at 450 eV, in a periodic amorphous cell of about 72 metal atoms, made self-consistent at the one k-point (¼, ¼, ¼). Each run begins with a rough one in PBEsol, which in a charged cell gives a BRMIX warning, as it starts from neutral atoms. Every run is a single point at a structure that r²SCAN relaxed in our DFT code, in a cell that a learned potential had quenched. A defect's structure is a minimum from a search about one site. It needn't be the lowest there, nor its charge the stable one. The cell has one defect for about 100 O, and a uniform background cancels any charge. Its O are matched to the perfect film's by the least movement, which also names any vacant site, and a distance from the defect is from the nearest of that site and its H. r²SCAN and LAK are meta-GGAs, and HSE06 is a screened hybrid. A quadrupole coupling, as NMR sees it, is C_Q = eQV_zz/h, where V_zz is the largest principal value in size of the electric field gradient at the nucleus, with the atoms at rest and no spin. η is that tensor's asymmetry, from 0 to 1, and near 1 the sign of C_Q means little. Q is 2.85783 for ²H, −25.58 for ¹⁷O, 772 for ¹¹⁵In, 107 for ⁷¹Ga and 122 for ⁶⁷Zn, in mb (Pyykkö, Mol. Phys. 116, 1328, 2018), the last good to 8%. The cores are frozen, so their polarisation is left out. The atoms described are any H, any hydroxyl's O, the nearest metal to any H on metal and, where electrons are trapped, the nearby metal or pair of metals whose spheres gain most s electrons in r²SCAN. Beside an H, those must also match the metals that hold the electrons in our DFT code. If that leaves no O or no metal, the most changed one is added, which is that within 4 Å whose 1s level the defect moves most, up or down. In, Ga and Zn count as bonded to O within 2.65, 2.35 and 2.5 Å, and to H within 2.45, 2.2 and 2.25, and H to O within 1.3.", "film's_making": "The film is modelled by 6 cubic, periodic and stoichiometric cells of 150 atoms, with no surface and no hydrogen of their own. A learned potential cooled each from a melt, at 30 K/ps from 1,900 to 700 K, at no pressure. Most compositions were cooled more slowly, but those like this one then tend to crystallise. 2 more of this film's cells were dropped for beginning to crystallise. r²SCAN relaxed the cells to zero pressure, though a cube keeps a shear stress of about 1 GPa, and aged them: it put a vacancy (neutral, and +2) or a proton at each O, or a hydride beside each metal atom, relaxed, undid that and relaxed again, and kept any form that was over 0.04 eV lower with no O–O or metal–metal bond. A wider search can still find lower ones. A sputtered or ALD film isn't made so, and its structure may differ.", "known_errors": "Against PySCF's r²SCAN with all electrons in 11 small molecules, the gradients at In, Ga and Zn were on average 10 to 12% too small with the usual potentials, and 2 to 4% with semicore ones, which free the next s and p shells. With either they were about 4% too small at O, and 3% too large at H. In four cells of amorphous InGaZnO₄, semicore potentials raised In's by 10%, Ga's by 9% and Zn's by 4%. No value here is corrected for that. In five defects' cells with the usual potentials, a cutoff of 600 eV or four k-points moved an element's in r²SCAN by under 1% on average. No larger cell was tried, and no second code has repeated a film.", "lab_check": "Against seven measured couplings of Zn, Ga and O in crystalline oxides and hydroxides, r²SCAN's median miss was 20%, which misses our bar of 15%, LAK's 20% and HSE06's 18%. r²SCAN's were 20 to 26% too small at three Ga, 43% at the one Zn, and up to 17% too large at three O. With semicore potentials, which we tried afterwards, its median miss was 18%. We found none at In or H, or in a film.", "series": "Quadrupole couplings: single H atoms in oxygen vacancies in amorphous In–Zn oxide (In:Zn = 1:5)", "cell": {"name": "cell 1, site 131, from a later search", "atoms_with_no_defect": "In12 Zn60 O78", "side_Å": 12.31, "film's_density_g/cm³": 5.92}, "charge": "−1", "hydrogen_is": "H on metal", "metals_about_the_vacant_site_in_the_perfect_film": "Zn4", "atoms_within_4_Å_of_the_defect_or_described_below,_by_their_numbers_in_this_cell,_xyz_in_Å": "the vacant site: -2.04 1.01 1.37; H 149: 0.00 0.00 0.00; Zn 32: -2.27 1.66 2.81; Zn 58: -2.34 -0.63 1.73; Zn 47: -0.34 1.14 1.30; Zn 26: 1.59 -0.60 0.52; Zn 52: -0.16 -0.64 -2.01; O 119: -1.54 0.74 -1.90; O 132: 1.63 -1.34 -1.55; O 82: 1.21 0.44 2.28; Zn 68: -1.15 2.32 -0.90; O 83: -3.08 3.35 2.39; O 84: 0.13 2.89 0.38; O 76: -0.83 -1.75 2.35; Zn 35: -3.26 -0.27 -1.19; O 139: 3.12 0.45 -0.15; O 128: -2.86 -1.77 0.08; O 130: -4.19 -1.15 2.55; O 144: 1.99 -2.52 0.89; Zn 61: -3.32 4.03 0.57; In 2: 2.52 0.43 -2.20; O 80: -2.30 1.51 4.76; O 113: -2.66 3.43 -1.11; Zn 12: 0.30 -3.18 1.48; O 109: -0.96 -2.35 -2.48; O 85: -4.64 1.11 -1.15; O 97: 0.36 2.99 3.46; Zn 62: -1.84 -3.15 -0.95; O 115: 0.85 0.40 -3.70; In 9: 0.38 -0.78 3.79; O 110: 1.80 2.64 -2.29", "about_this_form": ["A wider search in r²SCAN has since found a lower form at this site and charge.", "The perfect film here is a lower form of the cell, to which the search for this defect led.", "Its H is bonded as at charge +1, and metals nearby trap the two further electrons. Except in Ga-rich films with no In, such forms nearly always lie over their site's form at +1 in HSE06, even with the Fermi level at the conduction edge."], "nuclei": [{"nucleus": "²H of atom 149", "is": "an H on metal", "neighbours_(and_how_many_O_each_metal_has)": "Zn at 1.76 Å (2 O), Zn at 1.78 Å (4 O), Zn at 2.12 Å (4 O); nearest O at 2.55 and 2.62 Å", "C_Q_MHz": {"r²SCAN": -0.035, "LAK": -0.037, "HSE06": -0.037}, "η": {"r²SCAN": 0.49, "LAK": 0.49, "HSE06": 0.51}}, {"nucleus": "¹⁷O of atom 97", "is": "the most changed O within 4 Å", "neighbours_(and_how_many_O_each_metal_has)": "Zn at 1.95 Å (4 O), In at 2.11 Å (6 O), In at 2.14 Å (6 O)", "from_the_defect_Å": 3.74, "in_the_perfect_film": "Zn at 2.00 Å (4 O), Zn at 2.00 Å (4 O), In at 2.17 Å (6 O), In at 2.23 Å (6 O)", "moved_from_there_Å": 0.12, "in_the_perfect_film_in_r²SCAN": {"C_Q_MHz": -2.34, "η": 0.44}, "C_Q_MHz": {"r²SCAN": -4.15, "LAK": -3.86, "HSE06": -4.48}, "η": {"r²SCAN": 0.72, "LAK": 0.73, "HSE06": 0.69}}, {"nucleus": "⁶⁷Zn of atom 47", "is": "a metal with a share of the trapped electrons", "neighbours": "O at 1.96 and 2.02 Å; H at 1.76 Å; nearest metal Zn at 2.51 Å", "from_the_defect_Å": 1.71, "in_the_perfect_film": "O at 1.94, 1.96, 1.98 and 2.00 Å; nearest metal Zn at 2.66 Å", "moved_from_there_Å": 0.86, "s_electrons_gained_in_r²SCAN": 0.06, "in_the_perfect_film_in_r²SCAN": {"C_Q_MHz": 17.7, "η": 0.78}, "C_Q_MHz": {"r²SCAN": 10.5, "LAK": 11.0, "HSE06": 11.1}, "η": {"r²SCAN": 0.83, "LAK": 0.75, "HSE06": 0.77}}, {"nucleus": "⁶⁷Zn of atom 32", "is": "a metal with a share of the trapped electrons", "neighbours": "O at 1.93 and 1.96 Å; nearest metal Zn at 2.51 Å", "from_the_defect_Å": 1.59, "in_the_perfect_film": "O at 1.94, 1.96, 1.97 and 2.11 Å; nearest metal Zn at 2.72 Å", "moved_from_there_Å": 0.78, "s_electrons_gained_in_r²SCAN": 0.12, "in_the_perfect_film_in_r²SCAN": {"C_Q_MHz": 20.3, "η": 0.49}, "C_Q_MHz": {"r²SCAN": 44.4, "LAK": 45.5, "HSE06": 45.8}, "η": {"r²SCAN": 0.14, "LAK": 0.15, "HSE06": 0.16}}], "other_atoms_within_4_Å": {"columns": "the atom (and its neighbours), its distance from the defect in Å, C_Q in MHz in the perfect film in r²SCAN, the same here in r²SCAN, LAK and HSE06, and η here in r²SCAN", "rows": ["Zn 58 (3 O, was 4 O) 1.71 17.5 16.2 16.9 16.7 0.05", "Zn 26 (4 O and 1 H, was 4 O) 1.78 29.3 8.0 8.1 8.1 0.28", "Zn 52 (4 O and 1 H, was 4 O) 2.12 29.7 28.9 29.4 29.6 0.65", "O 119 (Zn4) 2.55 -1.78 2.33 2.28 2.33 0.34", "O 132 (InZn3) 2.62 2.04 3.99 3.93 4.12 0.78", "O 82 (InZn3) 2.62 -1.89 1.05 0.98 1.18 0.71", "Zn 68 (3 O, was 4 O) 2.74 23.9 53.4 54.5 54.2 0.15", "O 83 (Zn4) 2.75 1.19 0.97 0.91 1.03 0.94", "O 84 (InZn3) 2.91 4.90 5.28 4.91 5.53 0.44", "O 76 (InZn3) 3.04 2.76 2.63 2.50 2.74 0.55", "Zn 35 (4 O) 3.11 12.9 14.0 14.2 14.6 0.44", "O 139 (InZn3) 3.15 -1.73 1.26 1.18 1.36 0.87", "O 128 (Zn4) 3.18 2.73 3.36 3.11 3.48 0.78", "O 130 (Zn4) 3.27 -2.36 -1.91 -1.74 -2.03 0.69", "O 144 (Zn4) 3.33 -1.03 0.64 0.66 0.63 0.79", "Zn 61 (4 O) 3.37 -17.8 -17.6 -17.7 -18.4 0.46", "In 2 (5 O) 3.38 392 368 362 388 0.83", "O 80 (InZn3) 3.44 -2.22 1.88 1.81 1.95 0.29", "O 113 (Zn4) 3.52 2.10 1.44 1.37 1.49 0.71", "Zn 12 (4 O) 3.52 18.1 16.9 17.3 17.4 0.46", "O 109 (Zn4) 3.55 -1.42 1.30 1.28 1.36 0.79", "O 85 (InZn3) 3.62 -2.61 -2.59 -2.41 -2.70 0.58", "Zn 62 (4 O) 3.77 17.5 21.8 22.2 22.2 0.29", "O 115 (In2Zn3) 3.82 -1.30 -1.26 -1.20 -1.39 0.25", "In 9 (5 O) 3.86 -174 171 170 181 0.83", "O 110 (In2Zn2) 3.93 -1.33 1.38 1.31 1.36 0.86"]}, "run_times": ["r²SCAN ground state, with core levels and field gradients, in VASP, 2 runs (150 atoms): 345 to 495 s each on 16 vCPUs (AMD EPYC).", "LAK ground state, with core levels and field gradients, in VASP (150 atoms): 636 s on 16 vCPUs (AMD EPYC).", "HSE06 ground state, with core levels and field gradients, in VASP (150 atoms): 2,028 s on 16 vCPUs (AMD EPYC)."]}